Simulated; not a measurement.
{"formula": "Rb2NiF6", "space_group": "Fm-3m", "property": "infrared spectrum", "method": {"name": "r²SCAN+U (U = 2.4 eV on Ni), from the harmonic vibrations at Γ and the Born charges", "program": "dft", "known_error": "In our tests of r²SCAN on 200 measured infrared and Raman lines of 41 crystals, half of the frequencies were within 1.6% and nine in ten within 7%, soft ones worst, but no intensity was compared with a measurement."}, "notes": ["By symmetry, the optical modes are A1g + Eg + 2T2g, seen in Raman spectra alone; 3T1u, seen in infrared spectra alone; and T1g + T2u, seen in neither.", "Only a few kinds of bond are examined in naming a mode's motion, so it may also stretch others.", "The lines are at their harmonic, transverse frequencies. Stability away from Γ wasn't calculated. Intensities are areas, averaged over directions and for a mole of the formula as it's written. A relative one has the largest as 100, and is null where symmetry forbids the line. Only the main shares of the kinetic energy are given.", "The remaining notes are on the crystal's structure and ground state.", "In a compound of low-spin Fe, Co or Ni without moments, the gap in r²SCAN+U can be too wide as well as too narrow."], "structure": {"cell": {"a": 8.408}, "sites": [["Rb", "8c", 0.25, 0.25, 0.25], ["Ni", "4a", 0, 0, 0], ["F", "24e", 0.2117, 0, 0]], "relaxed_in": "r²SCAN+U (U = 2.4 eV on Ni)", "starting_structure": "a measured one from the Crystallography Open Database"}, "values": {"infrared_active_lines": 3, "strongest_line_cm-1": 646, "its_intensity_km_per_mol": 738, "total_intensity_km_per_mol": 963, "highest_polar_longitudinal_frequency_cm-1": 675, "lines": [{"frequency_cm-1": 86, "symmetry": "T2g", "relative_intensity": null, "raman_active": true, "kinetic_energy": "Rb 100%"}, {"frequency_cm-1": 96, "symmetry": "T1g", "relative_intensity": null, "raman_active": false, "kinetic_energy": "F 100%", "motion": "turns NiF₆ groups"}, {"frequency_cm-1": 104, "symmetry": "T1u", "relative_intensity": 27, "raman_active": false, "kinetic_energy": "Rb 50%, F 32%, Ni 18%"}, {"frequency_cm-1": 259, "symmetry": "T2u", "relative_intensity": null, "raman_active": false, "kinetic_energy": "F 100%", "motion": "bends NiF₆ groups"}, {"frequency_cm-1": 303, "symmetry": "T2g", "relative_intensity": null, "raman_active": true, "kinetic_energy": "F 100%", "motion": "bends NiF₆ groups"}, {"frequency_cm-1": 350, "symmetry": "T1u", "relative_intensity": 3, "raman_active": false, "kinetic_energy": "F 83%, Ni 17%", "motion": "bends NiF₆ groups"}, {"frequency_cm-1": 518, "symmetry": "Eg", "relative_intensity": null, "raman_active": true, "kinetic_energy": "F 100%", "motion": "stretches Ni–F antisymmetrically"}, {"frequency_cm-1": 570, "symmetry": "A1g", "relative_intensity": null, "raman_active": true, "kinetic_energy": "F 100%", "motion": "stretches Ni–F symmetrically"}, {"frequency_cm-1": 646, "symmetry": "T1u", "relative_intensity": 100, "raman_active": false, "kinetic_energy": "F 52%, Ni 48%", "motion": "stretches Ni–F antisymmetrically"}]}, "ground_state": {"method": "r²SCAN+U", "program": "dft", "energy_above_hull_meV_per_atom": 0, "magnetic_order": "none"}, "notes_on_the_results": {"notes": ["The Born charges, as means over directions and each element's atoms, are 1.22 for Rb, 2.10 for Ni and −0.76 for F. A line's dipole needn't follow from the mean Born charges, since their principal values run from −1.25 to −0.51 for F. A flat surface's strongest phonon polariton, at which the permittivity is −1, lies at 666 cm⁻¹."]}, "run_times": {"this_property": ["r²SCAN+U DFPT Γ-point phonons, permittivity and Born charges with their ground state (9 atoms, 4×4×4 k-mesh, further k-points of its own for the field's response): 37 s on 4 vCPUs (AMD EPYC)."]}}